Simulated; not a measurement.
{"conductor": "Mo (bcc)", "boundary": "Σ11 (332)[1-10] symmetric tilt boundary", "disorientation_deg": 50.5, "guest": "O", "series": ["The resistance that guests add to the Σ11 (332)[1-10] symmetric tilt boundary of Mo (bcc)", "The resistance that O adds to conductors' grain boundaries"], "method": "Landauer transmission at zero bias between two semi-infinite perfect crystals, from plane-wave PAW DFT in our DFT code, in r²SCAN, PBEsol and LAK (the meta-GGA of Lebeda, Aschebrock and Kümmel), all on one structure. The junction's potential comes from a slab of 73 atoms, with about 15 Å or more of each crystal, k-points that span 38 Å or more, a Gaussian smearing of 0.1 eV and no search for lower electronic states. Each crystal's potential comes from a bulk run of its own. The plane waves fade out smoothly around 540 eV in r²SCAN, 510 eV in PBEsol and 570 eV in LAK. The conductance per area, G, is averaged over the electrons' energies at 300 K, with the atoms at rest, and is summed over 1,363 inequivalent k-points in r²SCAN, which the program refined. With G₁ and G₂ the perfect crystals' ballistic conductances, the specific resistance is 1/G − (1/G₁ + 1/G₂)/2, a formula that takes the arriving electrons' directions to be randomised. 1 fΩ m² is 10⁻¹⁵ Ω m². Those sizes and methods are of the cell with 4.3 guests per nm². The clean boundary has the same cutoffs, in its own repeat.", "structure_found_by": "The clean boundary is flat, ordered and at 0 K. 5,443 trials on interatomic potentials, ranked by the learned potential PET-MAD, proposed its forms. r²SCAN relaxed the best in a periodic bicrystal, whose boundaries are about 13 Å apart, and this is the lowest that ended soundly, or the simplest that ties with it. It was then set between two perfect crystals at r²SCAN's lattice, which were held at the offset of that bicrystal's grains, and r²SCAN relaxed the 19 Å between them again, in a slab with about 7 Å or more of each. At 1.07 guests per nm², a learned potential proposed the guest's sites, r²SCAN relaxed 21 of them, and the lowest sound one was taken. Each denser cell starts from that site in a smaller repeat, with no new search, so it needn't be the lowest form at its coverage, and whether it would form wasn't calculated. Every cell was relaxed as a bicrystal with guests at one of its two boundaries, whose grains could part and slide, and then between perfect crystals as the clean one was. The guests are an ordered array, and not a random one. The dilute guest had no moment over 0.1 μB, so no cell has spin.", "tests": "On 15 ordered grain boundaries in 11 conductors, 25 Å of each crystal in the slab changed the resistance by at most 0.5%. Relaxing a region about 10 Å thicker around each of those boundaries changed its resistance by at most 2%. As a second code, SIESTA with TBtrans repeated 200 of our smaller ordered boundaries in PBEsol, on the same structures and by the same formula. Of those, 95 had a guest, and 183 were drawn at random. It gave no result on 2 more. Our DFT code's whole resistance differed from SIESTA's by a median 1.3%, and by at most 20%. In seven null tests, in which the guest was the host's own atom in a shaken supercell, the resistance came within 1.5% of the clean boundary's, and our margin for a real change is twice that. Without the refined run, what the guests add in the main method moved by a median 0.2% of the clean boundary's resistance, and by at most 3%, in 51 cells of 19 cases. A null test at copper's coherent twin was then 3.6% off, so without that run the margin is 7% at a boundary that reflects under a tenth.", "lab_check": "We found no usable measurement of what a known amount of an impurity adds to a boundary's resistance. On elemental metals' clean boundaries this method missed its lab check, as in earlier studies, since real polycrystals resisted up to several times as much.", "the_dilute_site": {"about": "In r²SCAN, PBEsol and RPBE, on r²SCAN's structures, scaled to each method's lattice, at a fixed length and at 0 K. A negative energy favours the boundary over the guest's lowest site in the bulk. In 20 tests, twice the area moved such an energy by about 0.04 eV on average (3 to 6% of the mean size), and by 0.2 eV at most. The lab check above isn't of these energies.", "sort": "an added atom", "distance_from_the_boundary's_plane_A": 0.65, "segregation_energy_eV": {"r²SCAN": -2.6, "PBEsol": -2.56, "RPBE": -2.38}}, "by_coverage": [{"guests_per_nm2": 1.07, "guests'_spacing_along_their_rows_and_between_those_A": [10.3, 9.0], "doubts": ["Some of these results are doubtful; see the notes after them."], "results": {"r²SCAN": {"specific_resistance_fOhm_m2": 0.929, "conductance_per_fOhm_m2": 0.5683, "perfect_crystal's_ballistic_conductance_per_fOhm_m2": 1.2, "percent_of_channels_reflected": 52.8, "program's_estimate_of_the_k_sum's_error_in_the_conductance_percent": 0.9}, "PBEsol": {"specific_resistance_fOhm_m2": 0.894, "conductance_per_fOhm_m2": 0.5898, "perfect_crystal's_ballistic_conductance_per_fOhm_m2": 1.25, "percent_of_channels_reflected": 52.7, "program's_estimate_of_the_k_sum's_error_in_the_conductance_percent": 0.9}, "LAK": {"specific_resistance_fOhm_m2": 0.981, "conductance_per_fOhm_m2": 0.5419, "perfect_crystal's_ballistic_conductance_per_fOhm_m2": 1.16, "percent_of_channels_reflected": 53.2, "program's_estimate_of_the_k_sum's_error_in_the_conductance_percent": 0.9}}, "clean_boundary's_specific_resistance_fOhm_m2": {"r²SCAN": 0.914, "PBEsol": 0.886, "LAK": 0.957}, "added_resistance_fOhm_m2": {"r²SCAN": 0.015, "PBEsol": 0.008, "LAK": 0.024}, "added_as_percent_of_the_clean": {"r²SCAN": 2, "PBEsol": 1, "LAK": 3}, "agreement": "The change is within our margin of 3% in every method.", "in_r²SCAN": {"guest's_neighbours_within_1.25_times_its_shortest_bonds_A": {"Mo": [2.02, 2.09, 2.09, 2.11, 2.11]}, "widening_over_the_clean_boundary_A": 0.06, "grains'_slide_from_the_start_A": 0.06, "largest_change_in_a_distance_under_3.5_A_from_the_start_A": 0.06, "guest's_Bader_charge_e": -1.24}, "notes_on_the_results": {"doubts": ["In r²SCAN and PBEsol and LAK this cell or the clean one lacks the second, refined self-consistent run, so their difference is less sure.", "In the transmission's longer slab r²SCAN leaves a force of 0.13 eV/Å on a relaxed atom."]}}, {"guests_per_nm2": 4.3, "guests'_spacing_along_their_rows_and_between_those_A": [4.5, 5.2], "doubts": ["Some of these results are doubtful; see the notes after them."], "results": {"r²SCAN": {"specific_resistance_fOhm_m2": 1.32, "conductance_per_fOhm_m2": 0.4659, "perfect_crystal's_ballistic_conductance_per_fOhm_m2": 1.2, "percent_of_channels_reflected": 61.3, "program's_estimate_of_the_k_sum's_error_in_the_conductance_percent": 0.8}, "PBEsol": {"specific_resistance_fOhm_m2": 1.24, "conductance_per_fOhm_m2": 0.4884, "perfect_crystal's_ballistic_conductance_per_fOhm_m2": 1.25, "percent_of_channels_reflected": 60.8, "program's_estimate_of_the_k_sum's_error_in_the_conductance_percent": 0.8}, "LAK": {"specific_resistance_fOhm_m2": 1.41, "conductance_per_fOhm_m2": 0.4388, "perfect_crystal's_ballistic_conductance_per_fOhm_m2": 1.16, "percent_of_channels_reflected": 62.0, "program's_estimate_of_the_k_sum's_error_in_the_conductance_percent": 0.8}}, "clean_boundary's_specific_resistance_fOhm_m2": {"r²SCAN": 0.914, "PBEsol": 0.886, "LAK": 0.957}, "added_resistance_fOhm_m2": {"r²SCAN": 0.401, "PBEsol": 0.359, "LAK": 0.457}, "added_as_percent_of_the_clean": {"r²SCAN": 44, "PBEsol": 41, "LAK": 48}, "agreement": "All 3 methods with a value have it raise the resistance, by 41% to 48%.", "in_r²SCAN": {"guest's_neighbours_within_1.25_times_its_shortest_bonds_A": {"Mo": [1.99, 2.11, 2.11, 2.23, 2.23]}, "widening_over_the_clean_boundary_A": 0.24, "grains'_slide_from_the_start_A": 0.23, "largest_change_in_a_distance_under_3.5_A_from_the_start_A": 0.29, "guest's_Bader_charge_e": -1.24}, "notes_on_the_results": {"doubts": ["In r²SCAN and PBEsol and LAK this cell or the clean one lacks the second, refined self-consistent run, so their difference is less sure.", "In the transmission's longer slab r²SCAN leaves a force of 0.15 eV/Å on a relaxed atom."]}}], "the_boundary": {"about": "In r²SCAN, for the clean boundary in the periodic bicrystal. A bond joins atoms within 3.8 Å. An atom is disturbed if its neighbours lie, as a root mean square, over a tenth of the shortest bond from their places in either grain.", "lattice_constants_A": [3.151, 3.151, 3.151], "energy_J_m2": 1.934, "excess_volume_A3_per_A2": 0.22, "repeat's_area_A2": 23.3, "the_boundary's_plane_is": "a glide plane", "disturbed_atoms_per_nm2": 25.8, "net_bonds_missing_per_nm2": 0.0, "shortest_distances_A": {"bicrystal": {"Mo–Mo": 2.53}, "bulk": {"Mo–Mo": 2.73}}}, "structure_at_4.3_guests_per_nm2": {"guest's_place_among_the_atoms_between_counted_from_0": 13, "repeat_in_the_plane_A": [[4.4559, 0.0, 0.0], [0.0, 5.225, 0.0]], "lower_crystal": {"fills_the_heights_below_A": 3.462, "vectors_A": [[-4.4559, 0.0, 0.0], [0.0, -5.225, 0.0], [2.2279, -1.425, 0.6717]], "atoms_A": [["Mo", 2.233, 3.886, 6.485]]}, "atoms_between_A": [["Mo", 2.232, 4.354, 3.8], ["Mo", 0.004, 2.941, 4.482], ["Mo", 2.232, 1.506, 5.14], ["Mo", 0.004, 0.091, 5.814], ["Mo", 2.232, 3.885, 6.49], ["Mo", 0.004, 2.467, 7.141], ["Mo", 2.232, 1.034, 7.848], ["Mo", 0.004, 4.848, 8.482], ["Mo", 2.232, 3.412, 9.163], ["Mo", 0.004, 2.009, 9.797], ["Mo", 2.232, 0.522, 10.537], ["Mo", 0.004, 4.309, 11.103], ["Mo", 0.004, 1.527, 12.432], ["O", 2.231, 1.465, 12.429], ["Mo", 2.232, 3.455, 12.437], ["Mo", 0.004, 4.321, 13.765], ["Mo", 2.231, 0.536, 14.326], ["Mo", 0.003, 2.016, 15.066], ["Mo", 2.231, 3.417, 15.7], ["Mo", 0.003, 4.855, 16.377], ["Mo", 2.231, 1.037, 17.016], ["Mo", 0.003, 2.472, 17.718], ["Mo", 2.231, 3.888, 18.375], ["Mo", 0.003, 0.095, 19.053], ["Mo", 2.231, 1.515, 19.722], ["Mo", 0.003, 2.942, 20.393], ["Mo", 2.231, 4.363, 21.07], ["Mo", 0.003, 0.561, 21.729], ["Mo", 2.23, 1.98, 22.404]], "upper_crystal": {"fills_the_heights_above_A": 22.743, "vectors_A": [[4.4559, 0.0, 0.0], [0.0, 5.225, 0.0], [-2.2279, 1.425, 0.6717]], "atoms_A": [["Mo", 2.23, 1.506, 19.72]]}}, "run_times": ["r²SCAN relaxation between two leads, in our DFT code, 2 runs (48 to 49 atoms): 47 to 137 s each on 16 vCPUs (AMD EPYC).", "r²SCAN relaxation of a bicrystal and its third vector, in our DFT code, 2 runs (152 to 153 atoms): 157 to 913 s each on 32 vCPUs (AMD EPYC, AMD EPYC 9755).", "r²SCAN relaxation between two leads, in our DFT code (193 atoms): 1,190 s on 32 vCPUs (Intel Xeon).", "r²SCAN transmission in our DFT code (289 atoms): 710 s on one H100.", "PBEsol transmission in our DFT code (289 atoms): 636 s on one H100.", "LAK transmission in our DFT code (289 atoms): 648 s on one H100.", "r²SCAN transmission in our DFT code, 2 runs (72 to 73 atoms): 1,063 to 2,397 s each on 16 vCPUs (Intel Xeon, Intel Xeon 6975P-C).", "PBEsol transmission in our DFT code, 2 runs (72 to 73 atoms): 604 to 2,848 s each on 16 vCPUs (AMD EPYC, Intel Xeon 6975P-C).", "LAK transmission in our DFT code, 2 runs (72 to 73 atoms): 717 to 3,001 s each on 16 vCPUs (AMD EPYC).", "r²SCAN relaxation of a bicrystal and its third vector, in our DFT code, 2 runs (38 to 39 atoms): 50 to 174 s each on 16 vCPUs (AMD EPYC, Intel Xeon)."]}